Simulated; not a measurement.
{"formula": "AgIn3P2Te2", "space_group": "P-4m2", "property": "point defect", "of": {"defect": "Te on P's site"}, "method": {"name": "DD-RSH-CAM supercell at one k-point, with the atoms held where r²SCAN+rVV10 left them after a search in PBEsol, and corrected for its size", "program": "VASP 6.6.1, with our DFT code for the band gap and the permittivities, and pydefect 0.10.1 for the correction", "known_error": "This sort of defect wasn't checked systematically, but donors' levels deeper than 0.1 eV were 0.4 eV from measured ones on average, and anion vacancies' 0.2 eV."}, "notes": ["Those differ slightly, which adds to the error of any difference between the runs, and can by itself fail a check.", "Only the nearest neighbours are listed, so longer bonds may be left out.", "A shallow level's depth isn't the hybrid's own, since the model takes its mass and permittivity from the study in r²SCAN.", "The remaining notes are on the crystal's structure and ground state.", "The ground state's two gaps alone don't show whether spin–orbit coupling has inverted the bands.", "r²SCAN+rVV10 puts Cu's and Ag's filled d levels too high, so such a compound's gap is typically 0.6 to 1.1 eV too narrow, and can close.", "With spin–orbit coupling a gap in r²SCAN+rVV10 is usually too narrow, unless the bands are inverted, so it needn't be nearer the real one than the gap without."], "caution": "Some of these results are doubtful; see the notes after them.", "structure": {"cell": {"a": 4.301, "c": 12.629}, "sites": [["Ag", "1a", 0, 0, 0], ["In", "1d", 0, 0, 0.5], ["In", "2f", 0.5, 0.5, 0.2755], ["P", "2g", 0, 0.5, 0.3877], ["Te", "2g", 0, 0.5, 0.8642]], "relaxed_in": "r²SCAN+rVV10", "starting_structure": "a calculated one, made by putting other elements into a structure from the Materials Project or the Crystallography Open Database and relaxing it with the learned potential PET-OMat"}, "values": {"host_band_gap_eV": 0.84, "stable_charges": [1, 0], "transition_levels": [{"charges": "+1/0", "above_valence_band_eV": 0.84, "below_conduction_band_eV": 0.0, "kind": "shallow donor"}]}, "ground_state": {"method": "r²SCAN+rVV10", "program": "our DFT code", "energy_above_hull_meV_per_atom": 25, "magnetic_order": "none"}, "notes_on_the_results": {"notes": ["Charges from +1 to −1 were calculated, in a supercell of 48 atoms whose images lie 9.6 Å apart. There, at one mean-value k-point, away from Γ, VASP relaxed ten defect structures with PBEsol, and then, with r²SCAN+rVV10, the best at each charge that the defect held. A relaxation stops, often at its first step in the second functional, once it is predicted to gain under 4 meV more in the first or 8 meV in the second, and that gain is counted. One that runs out of steps may have up to 50 meV left. The size correction (after Kumagai and Oba) uses a static permittivity of 11.1 to 11.6 by axis, from our DFT code's perturbation theory with r²SCAN. That functional gives this crystal a direct gap of only 0.35 eV, so the permittivity is a rough one, from a coarse k-mesh that avoids the points of high symmetry.", "VASP then ran DD-RSH-CAM on two of the defect's structures and on the perfect cell, with the atoms held. Those are the states that were stable in r²SCAN or might become so, and the hybrid hasn't tested any other charge. The valence-band top is the perfect cell's highest level, moved by r²SCAN's step from its k-point to the true top, and the gap of 0.8 eV is DD-RSH-CAM's by our DFT code. These values leave out spin–orbit coupling, which narrows the ground state's gap by 0.12 eV. DD-RSH-CAM's share of exact exchange falls from 100% at short range to 10% at long range, which is the inverse of the crystal's electronic permittivity, and is half way between at 0.4 Å.", "As the Fermi level rises through the gap, the defect's charge goes from +1 to 0. (+1/0) is shallow: no deeper state of its electron was found, and a hydrogen-like model with a calculated band mass of 0.084 free-electron masses binds it by under 0.01 eV. No negative state was found to be stable in the gap.", "Counting from the valence-band top, the study from r²SCAN+rVV10's energies, in HSE06's gap of 0.7 eV, has (+1/0) shallow, under 0.01 eV from the conduction-band bottom by a hydrogen-like model.", "At a charge of +1, it has 4 In at 2.87 Å, where P had 4 In at 2.58 Å.", "In DD-RSH-CAM some of the charge is in a band at a charge of 0, so that state is left out.", "At a charge of −1 the extra electrons spread widely from each of the search's usual starting structures that settled in PBEsol, whose conduction band lies too low. So four distorted starting structures were relaxed again at a k-point where that band lies 0.43 eV higher. The lowest structure that kept those electrons localised gave no such state back at the usual k-point, with its atoms held. A DX centre isn't ruled out.", "These further numbers aren't settled. A state at a charge of 0 isn't counted, since some of the charge is in a band. If it is counted, then by DD-RSH-CAM's own states, at +1 and 0, (+1/0) lies 0.63 eV inside the conduction band. The energy of so spread an electron depends on the cell. At its one k-point, the perfect crystal's lowest empty level lies 0.95 eV above the conduction-band bottom, and the electron gains up to 0.16 eV by exchange with itself."]}, "run_times": {"this_property": ["Our DFT code, r²SCAN DFPT permittivity and Born charges with their ground state (8 atoms, 144 k-points, 1,125-point k-mesh for the density and further k-points of its own for the field's response): 57 s on 16 vCPUs (AMD EPYC).", "Our DFT code, RPA@r²SCAN dielectric matrix at one q-point with its ground state (8 atoms, 4 k-points, 975 empty bands, 150 eV screening cutoff): 25 s on 16 vCPUs (Intel Xeon).", "Our DFT code, DD-RSH-CAM single point, 2 runs (8 atoms, 147 k-points): 62 to 99 s each on 16 vCPUs (Intel Xeon).", "Our DFT code, DD-RSH-CAM's screened stand-in single point with band energies (8 atoms, 147 k-points, bands at 4 k-points): 2.5 min on 16 vCPUs (Intel Xeon).", "Our DFT code, r²SCAN single point, 2 runs (8 atoms): 6 s (36 k-points) and 9 s (144 k-points) on 4 vCPUs (AMD EPYC 9R45).", "Our DFT code, r²SCAN single point with band energies, 4 runs (8 atoms): from 10 s (100 k-points, bands at 3 k-points) to 29 s (100 k-points, bands at 78 k-points) on 4 vCPUs (Intel Xeon), summing to 65 s.", "Our DFT code, HSE06 single point with band energies (8 atoms, 147 k-points, bands at 4 k-points): 2.3 min on 16 vCPUs (AMD EPYC).", "Our DFT code, HSE06 single point (8 atoms, 147 k-points): 84 s on 16 vCPUs (Intel Xeon).", "Our DFT code, r²SCAN DFPT permittivity and Born charges with their ground state (8 atoms, 36 k-points): 3.2 min on 4 vCPUs (Intel Xeon 6975P-C).", "Our DFT code, r²SCAN DFPT Γ-point phonons with their ground state (8 atoms, 36 k-points): 26 min on 4 vCPUs (Intel Xeon Platinum 8375C).", "pydefect, finite-size charge corrections, 11 runs: 1 to 2 s each on 4 vCPUs, summing to 21 s.", "Its runs, timed or not, include those on the perfect crystal, and the semilocal search for the defect's structures."]}}